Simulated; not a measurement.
{"guest": "Pd", "face": "NiSi(111)", "about": "Pd in place of Ni, from the face inwards. That bears on whether it gathers at the face of a growing film of NiSi, or is buried in it. The face was cut from the crystal with a = 5.16, b = 3.36, c = 5.60 Å, with Ni and Si outermost.", "method": "Plane-wave PAW DFT in VASP 6.6.1, with its usual datasets at 450 eV. rev-vdW-DF2 made the structures, from the proposals of the learned potential PET-MAD. RPBE, BEEF-vdW and r²SCAN+rVV10 are single points on those, with all lengths scaled to each one's own lattice. The face is an ideal one, in a small cell with no other defect, and energies are electronic unless they say otherwise. The slab is Ni36Si40, 10.7 Å thick with its lowest 26 atoms held, in a cell of 0.77 nm² by 24.3 Å. Its k-mesh is 2×3 shifted for structures and 4×5 shifted for energies, which are extrapolated from a Gaussian smearing of 0.2 eV, and have a dipole correction. The slab's runs have no spin, and each state was tested for a magnet from one start in rev-vdW-DF2. As the clean slab relaxed, an atom moved by 0.33 Å from the ideal cut. Against rev-vdW-DF2's, lengths are +1.0% in RPBE, +0.5% in BEEF-vdW, -0.8% in r²SCAN+rVV10. The guest is counted from solid Pd, and the atom that it replaces from ferromagnetic solid Ni, which needn't be in equilibrium with this compound.", "search": "One Ni atom was replaced in each of 4 of its planes. At each site, PET-MAD relaxed 32 starts up to 1.5 Å off the site, and DFT the lowest one or two that stayed within 2.4 Å of it and left the other atoms on theirs. Any structure in which whole planes of the film had slid was set aside, even if lower, since these values are for the unfaulted film. The guest may be lower between the atoms, on top of the face, or where a neighbour has filled the site, none of which is sought here, and nor is any barrier.", "known_errors": ["Our check against measurements, mostly quoted ones, had only lone atoms in pure metals, with no halogen and only two on a lattice site. It added the interstitials' zero-point energies. For the deepest H's energy against the enthalpy of solution in the bulk, in 14 cases (H), rev-vdW-DF2 was off by a mean 0.11 eV (24% of their mean size), and by 21% in the changes between them, which met our mark. The first figure is 42% in RPBE, 52% in BEEF-vdW and 23% in r²SCAN+rVV10. For the face's state against the deepest, beside the enthalpy of segregation, in 15 cases (C, S, Si and H), rev-vdW-DF2 was off by a mean 0.29 eV (23% of their mean size), and by 56% in the changes between them, which missed our mark. The first figure is 25% in RPBE, 25% in BEEF-vdW and 30% in r²SCAN+rVV10. Those on a lattice site were off by 0.70 eV (50%) and 0.75 eV (79%), against measurements that we had marked beforehand as weak.", "In random samples, the differences between a case's states and tops moved by a mean 0.01 eV (1% of their mean size) and at most 0.10 eV, in 174 cases, with two more k-points each way in rev-vdW-DF2. Lone atoms' formation energies then moved by a mean 0.01 eV (1% of their mean size) and at most 0.14 eV, in 171 cases. The Bader charges' grid wasn't tested.", "Our DFT code, a second code with its own datasets, differed on the energies between states and tops by a mean 0.02 eV (1% of their mean size) and at most 0.14 eV, in 122 cases, and in r²SCAN+rVV10 by a mean 0.02 eV (1% of their mean size) and at most 0.15 eV, in 122 cases. It didn't repeat the formation energies.", "On lattice sites, a larger slab moved those differences in rev-vdW-DF2 by a mean 0.11 eV (13% of their mean size) and at most 0.53 eV, in 18 cases, and the formation energies by a mean 0.09 eV (5% of their mean size) and at most 0.59 eV, in 20 cases.", "Between the atoms, a larger slab moved those differences in rev-vdW-DF2 by a mean 0.08 eV (4% of their mean size) and at most 0.37 eV, in 9 cases, and the formation energies by a mean 0.05 eV (4% of their mean size) and at most 0.20 eV, in 9 cases.", "With three times the starts, on the same potential, 1 of 119 states and 1 of 15 tops were new or over 0.05 eV lower."], "sites": [{"site_under_the_outermost_atoms_Å": 0.3, "the_guest_lies": "in the site", "formation_energy_eV": {"rev-vdW-DF2": -0.22, "RPBE": -0.28, "BEEF-vdW": -0.18, "r²SCAN+rVV10": -0.25, "range": "0.10 eV, 43% of their mean size", "signs": "agree"}, "energy_over_that_at_4.0_Å_eV": {"rev-vdW-DF2": -0.45, "RPBE": -0.48, "BEEF-vdW": -0.51, "r²SCAN+rVV10": -0.52, "range": "0.07 eV, 14% of their mean size", "signs": "agree"}, "in_rev-vdW-DF2": {"move_off_the_site_Å": 0.15, "height_over_the_clean_face's_outermost_atoms_Å": -0.13, "nearest_neighbours_Å": {"Si": [2.37, 2.43, 2.43, 2.44, 2.55], "Ni": [2.69, 2.81]}, "bader_charge_e": -0.76, "largest_move_of_a_film_atom_Å": 0.19, "it_and_its_neighbours_Å": "Pd 0.00 0.00 -0.13; Si 0.31 -0.26 -2.47; Si 2.41 -0.22 0.06; Si -2.36 -0.57 -0.25; Si 0.23 2.42 -0.21; Si 0.99 -2.30 -0.60; Ni -2.09 1.65 -0.52; Ni 1.91 1.40 -1.65"}}, {"site_under_the_outermost_atoms_Å": 0.5, "the_guest_lies": "in the site", "formation_energy_eV": {"rev-vdW-DF2": -0.17, "RPBE": -0.2, "BEEF-vdW": -0.1, "r²SCAN+rVV10": -0.17, "range": "0.10 eV, 62% of their mean size", "signs": "agree"}, "energy_over_that_at_4.0_Å_eV": {"rev-vdW-DF2": -0.39, "RPBE": -0.4, "BEEF-vdW": -0.43, "r²SCAN+rVV10": -0.43, "range": "0.04 eV, 10% of their mean size", "signs": "agree"}, "in_rev-vdW-DF2": {"move_off_the_site_Å": 0.19, "height_over_the_clean_face's_outermost_atoms_Å": -0.35, "nearest_neighbours_Å": {"Si": [2.41, 2.43, 2.47, 2.48, 2.53], "Ni": [2.68, 2.7, 2.83]}, "bader_charge_e": -0.69, "largest_move_of_a_film_atom_Å": 0.27, "it_and_its_neighbours_Å": "Pd 0.00 0.00 -0.35; Si 0.04 -2.41 -0.28; Si -0.96 2.19 0.10; Si 0.08 0.62 -2.73; Si -2.47 0.13 -0.60; Si 2.39 0.79 -0.19; Ni 2.19 -1.53 -0.25; Ni 0.99 2.30 -1.36; Ni 0.09 -1.67 -2.64"}}, {"site_under_the_outermost_atoms_Å": 1.7, "the_guest_lies": "in the site", "formation_energy_eV": {"rev-vdW-DF2": 0.14, "RPBE": 0.14, "BEEF-vdW": 0.24, "r²SCAN+rVV10": 0.18, "range": "0.10 eV, 57% of their mean size", "signs": "agree"}, "energy_over_that_at_4.0_Å_eV": {"rev-vdW-DF2": -0.08, "RPBE": -0.07, "BEEF-vdW": -0.09, "r²SCAN+rVV10": -0.09, "range": "0.02 eV, of values near zero", "signs": "agree"}, "in_rev-vdW-DF2": {"move_off_the_site_Å": 0.06, "height_over_the_clean_face's_outermost_atoms_Å": -1.63, "nearest_neighbours_Å": {"Si": [2.36, 2.4, 2.46, 2.48, 2.5, 2.53], "Ni": [2.68, 2.71, 2.74, 2.79]}, "bader_charge_e": -0.87, "largest_move_of_a_film_atom_Å": 0.18, "it_and_its_neighbours_Å": "Pd 0.00 0.00 -1.63; Si 1.76 0.11 -3.21; Si -1.39 1.55 -2.84; Si 0.69 1.84 -0.15; Si 0.37 -1.66 0.17; Si -1.64 -1.70 -2.46; Si -1.77 0.97 -0.10; Ni 0.93 2.31 -2.62; Ni 2.32 -1.38 -1.37; Ni -1.92 -1.37 -0.24; Ni 0.10 -1.52 -3.97"}}, {"site_under_the_outermost_atoms_Å": 4.0, "the_guest_lies": "in the site", "formation_energy_eV": {"rev-vdW-DF2": 0.23, "RPBE": 0.21, "BEEF-vdW": 0.33, "r²SCAN+rVV10": 0.26, "range": "0.12 eV, 47% of their mean size", "signs": "agree"}, "in_rev-vdW-DF2": {"move_off_the_site_Å": 0.05, "height_over_the_clean_face's_outermost_atoms_Å": -3.92, "nearest_neighbours_Å": {"Si": [2.37, 2.41, 2.42, 2.46, 2.49, 2.49], "Ni": [2.69, 2.7, 2.72, 2.77]}, "bader_charge_e": -0.9, "largest_move_of_a_film_atom_Å": 0.13, "it_and_its_neighbours_Å": "Pd 0.00 0.00 -3.92; Si -1.77 -0.14 -2.35; Si -0.90 -1.74 -5.33; Si 1.36 -1.56 -2.68; Si -0.62 1.52 -5.75; Si 1.65 1.67 -3.11; Si 1.76 -0.96 -5.40; Ni -0.94 -2.34 -2.96; Ni 1.74 1.35 -5.49; Ni -2.33 1.37 -4.18; Ni -0.09 1.53 -1.61"}}], "run_times": ["rev-vdW-DF2 single points on a crystal at several volumes in VASP, 3 runs (1 to 8 atoms): 356 to 1,259 s each on 16 vCPUs (AMD EPYC).", "RPBE single points on a crystal at several volumes in VASP, 3 runs (1 to 8 atoms): 25 to 200 s each on 16 vCPUs (AMD EPYC).", "BEEF-vdW single points on a crystal at several volumes in VASP, 3 runs (1 to 8 atoms): 225 to 592 s each on 16 vCPUs (AMD EPYC, Intel Xeon).", "r²SCAN+rVV10 single points on a crystal at several volumes in VASP, 3 runs (1 to 8 atoms): 84 to 719 s each on 16 vCPUs (AMD EPYC).", "a search with the learned potential PET-MAD, 5 runs (76 atoms): 60 to 107 s each on 16 vCPUs (AMD EPYC).", "rev-vdW-DF2 relaxation of a slab in VASP, with the learned potential PET-MAD choosing the steps, 6 runs (76 atoms): 560 to 834 s each on 16 vCPUs (AMD EPYC, Intel Xeon).", "rev-vdW-DF2 single point on a slab in VASP, with Bader's charges by critic2, 5 runs (76 atoms): 724 to 939 s each on 16 vCPUs (AMD EPYC, Intel Xeon).", "RPBE, BEEF-vdW and r²SCAN+rVV10 single points on a slab in VASP, 5 runs (76 atoms): 2,921 to 5,081 s each on 16 vCPUs (AMD EPYC, Intel Xeon).", "rev-vdW-DF2 test for spin in VASP, 5 runs (76 atoms): 3,900 to 4,757 s each on 16 vCPUs (AMD EPYC, Intel Xeon)."]}